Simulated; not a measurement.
{"formula": "CdF2", "space_group": "Fm-3m", "property": "relaxed structure and ground state", "method": {"name": "PBE", "program": "VASP 6.6.1", "in_general": "The crystal is relaxed with density functional theory in VASP, a plane-wave PAW code, using PBE, a GGA functional, with spin. DFT starts from a learned potential's guess (PET-MAD or PET-OMat) where that lies near the starting structure, and from the starting structure too where the guess goes far. A few collinear magnetic orders are tried wherever a moment survives, and the relaxation keeps the starting symmetry unless such an order lowers it. All this is at 0 K, for perfectly ordered crystals, without zero-point energy, spin–orbit coupling, a Hubbard U or long-range dispersion forces. VASP gives the energies, forces and stresses, and our own optimiser moves the atoms and the cell, with the stress corrected for the finite cutoff."}, "structure": {"cell": {"a": 5.479}, "sites": [["Cd", "4a", 0, 0, 0], ["F", "8c", 0.25, 0.25, 0.25]], "relaxed_in": "PBE", "starting_structure": "a measured one from the Crystallography Open Database", "before_relaxation": {"space_group": "Fm-3m", "cell": {"a": 5.388}, "sites": [["Cd", "4a", 0, 0, 0], ["F", "8c", 0.25, 0.25, 0.25]]}}, "values": {"volume_Å3_per_atom": 13.71, "density_g_per_cm3": 6.07, "formation_energy_eV_per_atom": -2.179, "band_gap_eV": 2.9, "least_direct_gap_eV": 3.46, "magnetic_order": "none"}, "measured": ["Measured at an unlisted temperature: a = 5.388 Å (Wyckoff, Crystal Structures, volume 1, 1963; COD 9009006). The relaxed volume is 5.2% larger."], "notes_on_the_results": {"notes": ["Relaxed CdF₂: space group Fm-3m, 3 atoms in the primitive cell, 13.71 Å³ per atom, 6.07 g/cm³", "Neighbours: Cd has 8 F at 2.37 Å [CdF₈ cube]. F has 4 Cd at 2.37 Å. The shortest Cd–Cd distance is 3.87 Å.", "Formation energy: −2.179 eV per atom, from hcp Cd (space group P6_3/mmc) and F₂ molecules.", "Magnetism: no moments survive from a start with parallel spins.", "Band gap (PBE): 2.90 eV, indirect, from W to Γ. The least direct gap is 3.46 eV, at Γ."]}, "run_times": {"this_calculation": ["VASP, PBE single point, 2 runs (3 atoms): 10 s (5×5×5 k-mesh, spin-polarised, light settings) and 11 s (8×8×8 k-mesh) on 16 vCPUs (AMD EPYC).", "The learned potential PET-OMat, finite-difference Hessian to precondition DFT's relaxation (3 atoms): 10 s on 4 vCPUs (AMD EPYC).", "VASP, PBE relaxation (3 atoms, 5×5×5 k-mesh, 3 steps): 19 s on 16 vCPUs (AMD EPYC).", "VASP, PBE single point with band energies (3 atoms, 6×6×6 k-mesh, bands at 83 k-points): 15 s on 16 vCPUs (AMD EPYC).", "Together these used 15 vCPU-minutes."]}}